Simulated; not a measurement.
{"formula": "Zr2MnGa2", "space_group": "P4/mbm", "property": "Bader charges", "method": {"name": "r²SCAN, with Bader's analysis of the density", "program": "our DFT code", "known_error": "In our tests on over 100 crystals, our DFT code's and VASP's mean charges of an element differed by 0.01 e in the median, and by about 0.3 e at most, in perchlorates, where our DFT code's match a calculation with all the electrons."}, "notes": ["A Bader charge is not an oxidation state: in a salt it's usually smaller, and in an alloy it also counts how the atoms share the space.", "Our own script averages the atoms' charges, and gives any maximum of the density on a bond between two like atoms of a non-metal or metalloid to those atoms.", "Electrons between the atoms, as in an electride, count as an atom's unless the density has a maximum there.", "The remaining notes are on the crystal's structure and ground state.", "r²SCAN can give a metal moments that are too large, or that the real one lacks, and can choose the wrong order."], "caution": "The crystal's structure or ground state is in some doubt; see the notes after the results.", "values": {"mean_charges_e": {"Zr": 1.34, "Mn": 0.01, "Ga": -1.35}, "mean_basin_volumes_Å3": {"Zr": 16.2, "Mn": 17.6, "Ga": 21.0}}, "structure": {"cell": {"a": 6.775, "c": 4.013}, "sites": [["Zr", "4g", 0.1725, 0.6725, 0], ["Mn", "2b", 0, 0, 0.5], ["Ga", "4h", 0.3688, 0.8688, 0.5]], "relaxed_in": "r²SCAN", "starting_structure": "a calculated one from the Alexandria database"}, "ground_state": {"method": "r²SCAN", "program": "our DFT code", "energy_above_hull_meV_per_atom": 36, "magnetic_order": "antiferromagnetic", "kind_of_order_is_decided_in_this_method": false}, "notes_on_the_results": {"notes": ["The remaining notes are on the crystal's structure and ground state.", "The magnetic order is undecided, since the lowest states are too close to rank with confidence.", "In its magnetic order, a distortion strains the crystal by up to 0.4%, which is averaged out in the structure that is given."]}, "run_times": {"this_property": ["Our DFT code, r²SCAN single point with Bader charges (20 atoms, 256 k-points, spin-polarised): 2.2 min on 16 vCPUs (AMD EPYC)."]}}